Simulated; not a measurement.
{"formula": "K4Np3MoO12", "space_group": "Im-3m", "property": "band gap", "method": {"name": "HSE06, without phonons or spin–orbit coupling", "program": "dft", "known_error": "We have no test on such magnets, and in our tests on four magnetic dioxides of actinides HSE06 missed the measured gap by 0.3 eV on average."}, "notes": ["Whether the gap is direct is left open, since the calculated cell is nearly 4 copies of a smaller one, whose bands it folds together.", "Spin–orbit coupling, which is left out, splits a partly filled f shell, and may change this gap markedly.", "The remaining notes are on the crystal's structure and ground state.", "A partly filled 5f shell has several states in r²SCAN, and a calculation can end in one that is up to 0.1 eV per atom above the lowest, with another gap and another ranking of the magnetic orders.", "The ground state's moments on neptunium are the spins alone, without the orbital moments that spin–orbit coupling brings. The real moments on neptunium, and their order, may be quite different, or they may vanish.", "r²SCAN puts the filled 5f levels of neptunium too high and the empty ones too low, so the real gap may be much wider than r²SCAN's, as it was by 1.5 to 2 eV in our tests of three dioxides.", "r²SCAN can choose the wrong magnetic order, or give one to a crystal that really has none."], "caution": "The crystal's structure or ground state is in some doubt; see the notes after the results.", "values": {"band_gap_eV": 2.36, "gap_type": null, "least_direct_gap_eV": null, "band_gap_with_spin_orbit_eV": null}, "structure": {"cell": {"a": 8.436}, "sites": [["K", "8c", 0.25, 0.25, 0.25], ["Np", "6b", 0, 0.5, 0.5], ["Mo", "2a", 0, 0, 0], ["O", "12d", 0.25, 0, 0.5], ["O", "12e", 0.2305, 0, 0]], "relaxed_in": "r²SCAN", "starting_structure": "a calculated one from the Alexandria database"}, "ground_state": {"method": "r²SCAN", "program": "dft", "energy_above_hull_meV_per_atom": 80, "band_gap_eV": 0.82, "band_gap_with_spin_orbit_eV": 0.67, "magnetic_order": "ferrimagnetic", "kind_of_order_is_decided_in_this_method": false}, "notes_on_the_results": {"notes": ["HSE06 with spin–orbit coupling isn't set up here for magnets. The change that the coupling makes in r²SCAN would leave a gap of 2.21 eV, but what it does to this partly filled shell there needn't hold in HSE06.", "The remaining notes are on the crystal's structure and ground state.", "The magnetic order is undecided, since most of the net moment is that of Np spins, alone or in chains or layers, on which the other spins' couplings largely cancel, and no order was obtained that differs only in that these alternate.", "A distortion to a lower symmetry strains the crystal by up to 0.3% and shifts atoms by up to 0.08 Å, which is averaged out in the structure that is given."]}, "run_times": {"this_property": ["HSE06 single point with band energies, 2 runs (20 atoms, 3×3×3 k-mesh, bands at 7 k-points, spin-polarised): 9.2 to 24 min each on 16 vCPUs (Intel Xeon).", "PBEsol+U single point, 2 runs (20 atoms, 12 k-points, spin-polarised): 28 s to 4.5 min each on 4 vCPUs (Intel Xeon).", "PBEsol+U search for the lowest filling of the orbitals (20 atoms, 12 k-points, spin-polarised, light settings): 5.0 min on 4 vCPUs (Intel Xeon).", "Together these used 9.6 vCPU-hours."]}}